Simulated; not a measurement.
{"formula": "BaScSn", "space_group": "P4/nmm", "property": "Bader charges", "method": {"name": "r²SCAN, with Bader's analysis of the density", "program": "our DFT code", "known_error": "In our tests on over 100 crystals, our DFT code's and VASP's mean charges of an element differed by 0.01 e in the median, and by about 0.3 e at most, in perchlorates, where our DFT code's match a calculation with all the electrons."}, "notes": ["A Bader charge is not an oxidation state: in a salt it's usually smaller, and in an alloy it also counts how the atoms share the space.", "Our own script averages the atoms' charges, and gives any maximum of the density on a bond between two like atoms of a non-metal or metalloid to those atoms.", "Electrons between the atoms, as in an electride, count as an atom's unless the density has a maximum there.", "The values leave out spin–orbit coupling.", "The remaining notes are on the crystal's structure and ground state.", "r²SCAN can give a metal moments that are too large, or that the real one lacks, and can choose the wrong order."], "values": {"mean_charges_e": {"Ba": 1.14, "Sc": 1.29, "Sn": -2.42}, "mean_basin_volumes_Å3": {"Ba": 33.6, "Sc": 15.9, "Sn": 54.0}}, "structure": {"origin_choice": 2, "cell": {"a": 4.856, "c": 8.777}, "sites": [["Ba", "2c", 0.25, 0.25, 0.3446], ["Sc", "2a", 0.75, 0.25, 0], ["Sn", "2c", 0.25, 0.25, 0.7903]], "relaxed_in": "r²SCAN", "starting_structure": "a calculated one from the Alexandria database"}, "ground_state": {"method": "r²SCAN", "program": "our DFT code", "energy_above_hull_meV_per_atom": 17, "magnetic_order": "antiferromagnetic"}, "run_times": {"this_property": ["Our DFT code, r²SCAN single point with Bader charges (12 atoms, 196 k-points, spin-polarised): 26 s on 16 vCPUs (AMD EPYC)."]}}